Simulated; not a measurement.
{"formula": "MnCoPt2", "space_group": "P4/mmm", "property": "relaxed structure and formation energy", "method": {"name": "r²SCAN", "program": "our DFT code", "known_error": "On magnetic metals in our tests, it missed measured formation enthalpies by 0.08 eV per atom and volumes by 2% on average. Its competing phases and elements may have used any of our builds. Put on one zero, their energies agreed within 0.13 meV per atom in nine of ten, but about one magnetic run in fifty ended in another state."}, "notes": ["A learned potential took the relaxation's first steps, and DFT finished it. No distortion of lower symmetry was looked for, except any that an order of spins or orbitals brings, so the crystal may be unstable against one.", "The values with spin–orbit coupling rest on a further run, with no atom moved and the spins started along c. All the others leave it out. In our tests on six compounds, our DFT code and VASP differed by 0.01 eV per atom on average in the coupling's effect on the formation energy.", "The hull is built from a list of measured and predicted phases of these elements, in the same method. Most of those were relaxed by a learned potential and then loosely by DFT, which in a few left the potential's cell as it was.", "In our tests the cohesive energies of 22 transition metals missed by 0.4 eV per atom on average, and a compound carries its elements' errors in proportion.", "The states at the Fermi level are averaged over about 0.1 eV.", "The formation energy is relative to antiferromagnetic δ-Mn (lower in r²SCAN than its usual form), ferromagnetic fcc Co (lower in r²SCAN than its usual form) and fcc Pt.", "r²SCAN puts the magnetic metals Cr, Fe and Co too low in energy beside many of their compounds, so one that has been made can seem unstable, most of all where that element is among its competing phases. In our tests, the formation energies of CoSb, Co₂P, Zr₂Co, HfCo₂, FeGe, FeSi and Cr₃Si lay about 0.1 to 0.2 eV per atom above measured ones, but those of Pt's alloys with Cr or Fe (CrPt₃, FePt, FePt₃ and Fe₃Pt) lay about as far below.", "r²SCAN can give a metal moments that are too large, or that the real one lacks, and can choose the wrong order."], "caution": "Some of these results are doubtful; see the notes after them.", "structure": {"cell": {"a": 3.923, "c": 3.662}, "sites": [["Mn", "1a", 0, 0, 0], ["Co", "1c", 0.5, 0.5, 0], ["Pt", "2e", 0, 0.5, 0.5]], "relaxed_in": "r²SCAN", "before_relaxation": {"source": "a calculated one from the Alexandria database", "space_group": "P4/mmm", "cell": {"a": 3.859, "c": 3.756}, "sites": [["Mn", "1a", 0, 0, 0], ["Co", "1c", 0.5, 0.5, 0], ["Pt", "2e", 0, 0.5, 0.5]]}}, "values": {"formation_energy_eV_per_atom": -0.431, "energy_above_hull_meV_per_atom": 36, "cohesive_energy_eV_per_atom": 5.26, "band_gap_eV": 0.0, "states_at_fermi_level_per_eV_per_atom": 0.38, "unenhanced_sommerfeld_coefficient_mJ_per_K2_per_mol_of_atoms": 0.89, "density_g_per_cm3": 14.85, "volume_Å3_per_atom": 14.09, "magnetic_order": "antiferromagnetic", "kind_of_order_is_decided_in_this_method": true, "net_moment_μB_per_formula_unit": 0.0, "formation_energy_with_spin_orbit_eV_per_atom": -0.412, "band_gap_with_spin_orbit_eV": 0.0, "states_at_fermi_level_with_spin_orbit_per_eV_per_atom": 0.4, "dimensions_of_bonding": 3, "is_polar": false, "nearest_neighbours_Å": {"Co–Pt": 2.68, "Mn–Pt": 2.68}, "neighbours": {"Mn": "8 Pt at 2.68 Å and 4 Co at 2.77 Å [cuboctahedron]", "Co": "8 Pt at 2.68 Å and 4 Mn at 2.77 Å [cuboctahedron]", "Pt": "4 Mn at 2.68 Å, 4 Co at 2.68 Å and 4 Pt at 2.77 Å [cuboctahedron]"}, "shortest_distances_of_other_pairs_Å": {"Mn–Mn": 3.66, "Co–Co": 3.66}, "lowest_mixture_of_other_formulas": [{"formula": "Mn3Pt5", "space_group": "Cmmm", "share_of_atoms": 0.667, "formation_energy_eV_per_atom": -0.642, "structure_is_by_analogy": true}, {"formula": "Co3Pt", "space_group": "P6_3/mmc", "share_of_atoms": 0.333, "formation_energy_eV_per_atom": -0.117, "structure_is_from": "the Materials Project"}], "energy_above_that_mixture_meV_per_atom": 36}, "notes_on_the_results": {"notes": ["Another structure of this formula, one from the Materials Project in space group P4/mmm too but with its atoms arranged differently, lies 18 meV per atom above the crystal.", "In its magnetic order, a distortion strains the crystal by up to 0.4%, which is averaged out in the structure that is given."]}, "run_times": {"relaxation_and_ground_state": ["The learned potential PET-OMat, first guess at the structure, which DFT may not use (4 atoms): 8 s on 4 vCPUs (AMD EPYC).", "Our DFT code, r²SCAN single point, 13 runs (spin-polarised): from 7 s (4 atoms, 150 k-points) to 39 s (8 atoms, 384 k-points, light settings) on 4 vCPUs (AMD EPYC), summing to 4.3 min.", "Our DFT code, r²SCAN single point (8 atoms, 784 k-points, spin-polarised): 17 s on 16 vCPUs (AMD EPYC).", "Our DFT code, r²SCAN relaxation (4 atoms, 686 k-points, spin-polarised, 6 steps): 21 s on 4 vCPUs (AMD EPYC).", "Our DFT code, r²SCAN relaxation, 4 runs (spin-polarised): from 15 s (8 atoms, 320 k-points, 6 steps) to 23 s (8 atoms, 784 k-points, 5 steps) on 16 vCPUs (AMD EPYC), summing to 78 s.", "Our DFT code, r²SCAN single point with band energies (8 atoms, 784 k-points, bands at 330 k-points, spin-polarised): 22 s on 16 vCPUs (AMD EPYC).", "Our DFT code, r²SCAN single point with density of states (8 atoms, 250 k-points, 2,000-point k-mesh for the density of states, spin-polarised): 21 s on 16 vCPUs (AMD EPYC).", "Our DFT code, r²SCAN+SOC single point with density of states (8 atoms, 250 k-points, 2,000-point k-mesh for the density of states): 54 s on 16 vCPUs (AMD EPYC).", "Together these used 70 vCPU-minutes."]}}